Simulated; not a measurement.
{"title": "Selective deposition: the packing of a layer of SiH₃(nBu) [butylsilane] on bare W(110)", "series": [{"series": "Selective deposition: a layer of SiH₃(nBu) [butylsilane] on each surface", "what_changes": "the surface"}, {"series": "Selective deposition: a layer of each inhibitor on bare W(110)", "what_changes": "the inhibitor"}], "layer": "a layer of SiC₄H₁₁ from SiH₃(nBu), held by Si–W bonds", "equation": "SiH₃(nBu) → SiC₄H₁₁* + ½ H₂", "notation": "A star marks what is bound to the surface.", "method": {"slab": "The slab was cut from the bulk crystal, with 4 atomic layers. The lowest 2 are held at the bulk's places. Its pattern was then repeated in a wider cell. For this record DFT relaxed all but the 42 held atoms of the slab's 84 (W₈₄), in a periodic cell of 12.94 by 12.94 Å at 118° (1.48 nm²) that is 27.5 Å high.", "dft": "Plane-wave PAW DFT, with a cutoff of 510 eV (around which the plane waves fade out), a 2×2 mesh of k-points shifted from Γ by 0.5 and 0.5 of a step, Gaussian smearing of 0.2 eV and a dipole correction. Each gas is one molecule in a box, at the same cutoff. Structures were converged on r²SCAN+rVV10's own forces, nearly always to 0.04 eV/Å, and to 0.1 unless a doubt says otherwise, by our optimiser, in which a learned potential only chooses the next point. Each energy is then a single point with a search for lower electronic states, magnetic ones included. The values in optB88-vdW, rev-vdW-DF2 and RPBE are such single points on r²SCAN+rVV10's structures, and not those methods' own minima or saddles. RPBE has no dispersion term, so can put a state that dispersion binds, as it does a large adsorbed molecule, far too high.", "form": "Its form is the product of a first reaction on the clean face: scission of its Si–H bond. Our rule on r²SCAN+rVV10's rates picked it as the likeliest to last, of the forms that were calculated. The hydrogen that it leaves on the face is taken to go as H₂, with no barrier calculated. The fragment may well go on to lose more, which this layer leaves out.", "search": "Molecules were added one at a time, from 789 starts in all, which the potential PET-MAD (PET-MAD-S 1.6, learned from r²SCAN without spin), with D3(BJ) added, relaxed and ranked. The molecules could change their sites, and evenly spaced starts were tried too. The best were also annealed from 450 K with a second learned potential. At each listed coverage DFT took a few steps from the best few of each search, and relaxed the lowest. A lower packing may exist.", "lower_forms": "In r²SCAN+rVV10, the search for a precursor's reactions on this layer found the layer with a hole 0.21 eV lower. DFT relaxed each such form, in which molecules or protons have moved. The energies below are the lowest forms', but the structures, their other properties and the run times are the first search's. RPBE wasn't run on all those forms, so some energies lack it."}, "known_errors": ["This method's transition states missed our check against measurements: r²SCAN+rVV10 put 18 of 19, mostly of small molecules on silicon and metals, lower against the gas than experiments do, and was off by 0.38 eV on average (76% of their mean size, or 3.7 decades in a rate at 250 °C), and rev-vdW-DF2 by 0.30 eV (59%). A second check judged r²SCAN+rVV10's mean errors by pass marks that we fixed beforehand. Its measurements are mostly of small molecules, and its desorptions mostly of weakly bound ones, near 200 K. The 55 free-energy barriers to desorption from metals were 22% off, mostly too high, which passes, but is no better than guessing one value for all (rev-vdW-DF2 was 30% off, mostly too low, and misses). Without Au and Ag r²SCAN+rVV10's error is 32%, which would miss. The 31 on bare oxides and graphite were 18% off, which passes (rev-vdW-DF2 was 29% off, and misses). The 20 prefactors of desorption were 1.5 decades off, mostly too high, which only just passes, but is no better than guessing one value for all. The 16 free-energy barriers to a first reaction on metals were 26% off, mostly too low, which misses (rev-vdW-DF2 was 26% off, mostly too low, and misses). The 14 free-energy barriers to a layer's decomposition on metals were 51% off, mostly too high, which misses, and is no better than guessing one value for all (rev-vdW-DF2 was 50% off, and misses). The worst was four times too high, in a perfect layer that left its fragments no free site, and 3 more layers gave no value. The 10 chances that a precursor reacts at a collision were 4.2 decades off, too high in 8, which misses, and is no better than guessing one value for all (rev-vdW-DF2 was 4.0 decades off, too high in 8, and misses). About half of those references are our estimates from the dose that saturates a face, whereas the calculation is for its best site. The 12 chances that H₂ or CH₄ reacts at a collision with a metal were 1.6 decades off, too high in 12, which passes (rev-vdW-DF2 was 1.0 decades off, too high in 10, and passes). The 43 full layers' densities were 27% off, which misses. On metals the outcome was right for 42 of 43 molecules that react on heating, and 18 of 27 that leave whole, which misses. Another 5 of its slowest cases hadn't ended. No rate was checked for a precursor of Mo, Ru or Hf, on a native oxide, or for any precursor on a layer.", "Of 30 random early layers that were searched again, twice as hard and from another seed, 28 (nine on conductors) were compared in r²SCAN+rVV10, as the other two had since been given another form. The full layer's count changed in 10 (36%), by one molecule in seven and by two in three, so its density is rough. At the same coverage the mean energy of adding moved by 0.05 eV on average (4% of its mean size), either way. The first molecule's moved by over 0.1 eV in five, and by 0.69 eV (32%) at most.", "Every molecule takes one form, that of the first on the clean face, and counts only if it lies about as close to the face as that. Later reactions, such as further bonds to the face or cross-links, are left out, as are the barriers to adding each molecule. The cell holds a whole number of molecules, so the density comes in steps of 0.67 per nm². A real layer has disorder and gaps that so small a cell can't show.", "Energies are electronic ones, extrapolated to no smearing, with no zero-point, thermal or entropy terms and no spin–orbit coupling. They hold for this slab and coverage, and the slab's size wasn't varied for this case.", "These are calculated steps on ideal slabs, and no forecast of whether or where a film grows, even where the methods agree. A rule that we built on such steps called 22 of 50 published cases of selective deposition rightly (44%), where always saying “no selectivity” gets 25."], "coverages": {"about": "An energy of adding is the equation's, for each molecule that was added since the row before, and is negative where that is favourable. Heights are those of each molecule's top atom above the clean face's four highest heavy atoms. The hidden share and the widest opening (a circle's diameter) are of the molecules' van der Waals spheres, seen from straight above. The spacing is the mean distance to the nearest molecule's foot. Charges are Bader's, for each molecule's largest fragment. All but the energies are r²SCAN+rVV10's.", "in_order": [{"molecules": 0, "per_nm2": 0.0, "dipole_e_Å": 0.07, "work_function_eV": 4.96}, {"molecules": 1, "per_nm2": 0.7, "energy_of_adding_eV": {"r²SCAN+rVV10": -2.89, "rev-vdW-DF2": -2.52, "optB88-vdW": -2.39, "RPBE": -1.5}, "bonds_to_the_face": {"Si–W": {"for_each_molecule": 3.0, "mean_Å": 2.55}}, "heights_Å": [5.3], "spacing_Å": 12.9, "hidden_share": 0.23, "widest_opening_Å": 8.2, "charge_e": -0.59, "dipole_e_Å": 0.56, "work_function_eV": 4.36}, {"molecules": 2, "per_nm2": 1.3, "bonds_to_the_face": {"Si–W": {"for_each_molecule": 3.0, "mean_Å": 2.53}}, "heights_Å": [5.3, 5.7], "spacing_Å": 6.4, "hidden_share": 0.43, "widest_opening_Å": 7.8, "charge_e": -0.51, "dipole_e_Å": 0.66, "work_function_eV": 4.24}, {"molecules": 3, "per_nm2": 2.0, "bonds_to_the_face": {"Si–W": {"for_each_molecule": 3.0, "mean_Å": 2.53}}, "heights_Å": [5.2, 5.2, 5.7], "spacing_Å": 6.3, "hidden_share": 0.65, "widest_opening_Å": 3.9, "charge_e": -0.56, "dipole_e_Å": 0.86, "work_function_eV": 3.99}, {"molecules": 4, "per_nm2": 2.7, "bonds_to_the_face": {"Si–W": {"for_each_molecule": 3.5, "mean_Å": 2.62}}, "heights_Å": [5.2, 5.2, 5.6, 7.5], "spacing_Å": 4.9, "hidden_share": 0.8, "widest_opening_Å": 3.7, "charge_e": -0.55, "dipole_e_Å": 0.99, "work_function_eV": 3.83}, {"molecules": 5, "per_nm2": 3.4, "bonds_to_the_face": {"Si–W": {"for_each_molecule": 3.2, "mean_Å": 2.57}}, "heights_Å": [5.4, 5.4, 5.7, 7.3, 7.6], "spacing_Å": 4.7, "hidden_share": 0.92, "widest_opening_Å": 1.5, "charge_e": -0.55, "dipole_e_Å": 1.04, "work_function_eV": 3.76}, {"molecules": 6, "per_nm2": 4.0, "bonds_to_the_face": {"Si–W": {"for_each_molecule": 3.2, "mean_Å": 2.57}}, "heights_Å": [7.2, 7.2, 7.2, 7.5, 7.6, 7.6], "spacing_Å": 4.4, "hidden_share": 0.98, "widest_opening_Å": 0.7, "charge_e": -0.6, "dipole_e_Å": 1.33, "work_function_eV": 3.42}, {"molecules": 7, "per_nm2": 4.7, "is": "the full layer", "bonds_to_the_face": {"Si–W": {"for_each_molecule": 3.0, "mean_Å": 2.53}}, "heights_Å": [7.3, 7.4, 7.4, 7.8, 7.9, 8.0, 8.0], "spacing_Å": 3.5, "hidden_share": 0.98, "widest_opening_Å": 0.8, "charge_e": -0.54, "dipole_e_Å": 1.34, "work_function_eV": 3.4}]}, "full_layer": {"criterion": "By our own criterion the layer is full once further molecules would each gain over 2.0 eV less than the first, on average. That is, roughly and within bounds of our own, how much more weakly a molecule could bind and still be taken up and stay at 200 °C.", "molecules": 7, "per_nm2": 4.7, "count_by_each_method_among_the_listed_coverages": {"r²SCAN+rVV10": 7, "rev-vdW-DF2": 7, "optB88-vdW": 7, "RPBE": 7}}, "values": [{"quantity": "the energy of adding the first molecule", "eV": {"r²SCAN+rVV10": -2.89, "rev-vdW-DF2": -2.52, "optB88-vdW": -2.39, "RPBE": -1.5}, "agreement": "The slab's 3 methods with dispersion agree on the sign, and span 0.50 eV, or 17% of r²SCAN+rVV10's value. RPBE, without dispersion, has the same sign as r²SCAN+rVV10."}, {"quantity": "the mean energy of adding a molecule, up to the full layer", "eV": {"r²SCAN+rVV10": -2.98, "rev-vdW-DF2": -2.62, "optB88-vdW": -2.54, "RPBE": -1.41}, "agreement": "The slab's 3 methods with dispersion agree on the sign, and span 0.44 eV, or 15% of r²SCAN+rVV10's value. RPBE, without dispersion, has the same sign as r²SCAN+rVV10."}], "notes": ["On a 3×3 mesh of k-points, r²SCAN+rVV10 moves the first molecule's energy by -0.12 eV (4%).", "On a 3×3 mesh of k-points, r²SCAN+rVV10 moves the full layer's mean energy by +0.00 eV (0%)."], "structure": {"about": "The full layer as r²SCAN+rVV10 relaxed it, in Å, without the hydrogens on carbon. The vacuum lies along +z.", "cell_in_the_plane": [[12.94, 0.0], [-5.99, 11.47]], "molecules": ["Si -2.21 8.53 14.59; H -0.49 8.38 14.51; H -3.45 9.79 14.53; C -0.45 7.03 19.51; C -1.50 7.81 18.72; C -1.18 7.88 17.23; C -2.28 8.61 16.46", "Si 0.56 4.15 14.60; H 2.26 3.78 14.61; H -0.35 5.60 14.48; C 1.68 2.37 19.63; C 0.85 3.31 18.78; C 1.26 3.32 17.31; C 0.45 4.30 16.48", "Si 3.81 6.12 14.53; H 4.59 7.67 14.52; H 2.23 6.81 14.52; C 5.91 5.35 18.88; C 5.12 4.29 18.14; C 4.91 4.59 16.66; C 4.02 5.81 16.38", "Si 4.04 0.80 14.54; H 5.26 -0.40 14.53; H 5.11 2.16 14.52; C 5.85 -0.02 19.62; C 4.70 0.46 18.75; C 5.02 0.43 17.25; C 3.81 0.80 16.40", "Si 8.99 5.63 14.57; H 10.02 4.24 14.47; H 7.27 5.81 14.52; C 9.18 2.56 19.04; C 9.41 3.94 18.45; C 8.93 4.05 17.01; C 9.10 5.47 16.45", "Si 5.98 12.74 14.59; H 6.94 11.30 14.45; H 4.29 13.21 14.53; C 7.35 9.86 18.95; C 6.46 10.99 18.46; C 6.70 11.31 16.99; C 5.80 12.41 16.44", "Si 2.76 10.81 14.56; H 4.42 10.36 14.57; H 1.75 12.21 14.48; C 3.55 8.32 19.33; C 2.85 9.44 18.58; C 3.18 9.49 17.10; C 2.49 10.66 16.41"], "atoms_of_the_face_that_they_are_bonded_to": "W 2.35 3.84 12.79; W 2.11 6.59 12.69; W -0.57 8.20 12.69; W -0.78 10.92 12.70; W 5.04 2.23 12.69; W 4.85 4.90 12.64; W 4.68 7.67 12.70; W 1.92 9.28 12.66; W 7.71 0.57 12.67; W 7.34 6.02 12.70; W 4.44 10.36 12.74; W 10.23 1.63 12.73; W 10.03 4.35 12.67; W -3.09 7.11 12.71; W 0.02 -0.02 12.67; W -0.18 2.73 12.69; W -0.40 5.46 12.67; W -3.31 9.86 12.73; W 2.50 1.13 12.64"}, "notes_on_the_results": {"doubts": ["With one more molecule, other bonds changed as DFT relaxed it, so a denser layer of further products may form."]}, "run_times": ["search for a layer's packing with the learned potential PET-MAD and D3(BJ), 10 runs (100 to 244 atoms): 332 to 1,322 s each on 32 vCPUs (AMD EPYC).", "r²SCAN+rVV10 relaxation, with the learned potential PET-MAD choosing the steps, 6 runs (84 to 212 atoms): 109 to 844 s each on 16 vCPUs (AMD EPYC, Intel Xeon).", "r²SCAN+rVV10 single point, with a search for lower electronic states, 16 runs (84 to 228 atoms): 765 to 3,484 s each on 16 vCPUs (AMD EPYC, Intel Xeon).", "anneals by molecular dynamics, and relaxations with a learned potential, and not DFT, 9 runs (100 to 228 atoms): 134 to 217 s each on one shared H100.", "r²SCAN+rVV10 start of a relaxation, with the learned potential PET-MAD choosing the steps, 27 runs (100 to 228 atoms): 178 to 1,283 s each on 16 vCPUs (AMD EPYC, Intel Xeon).", "r²SCAN+rVV10 relaxation of a molecule in the DFT code, with the learned potential PET-MAD choosing the steps, 2 runs (2 to 17 atoms): 13 to 76 s each on 8 vCPUs (AMD EPYC, Intel Xeon).", "r²SCAN+rVV10 single point of a molecule in the DFT code, with a search for lower electronic states, 2 runs (2 to 17 atoms): 14 to 83 s each on 8 vCPUs (AMD EPYC, Intel Xeon).", "search for a layer's weakest molecule with the learned potential PET-MAD and D3(BJ) (196 atoms): 135 s on 16 vCPUs (Intel Xeon).", "rev-vdW-DF2 single point, with a search for lower electronic states, 9 runs (84 to 196 atoms): 321 to 2,206 s each on 16 vCPUs (AMD EPYC, Intel Xeon).", "optB88-vdW single point, with a search for lower electronic states, 9 runs (84 to 196 atoms): 360 to 1,811 s each on 16 vCPUs (AMD EPYC, Intel Xeon).", "RPBE single point, with a search for lower electronic states, 9 runs (84 to 196 atoms): 340 to 1,371 s each on 16 vCPUs (AMD EPYC, Intel Xeon).", "rev-vdW-DF2 single point of a molecule in the DFT code, with a search for lower electronic states, 2 runs (2 to 17 atoms): 14 to 72 s each on 8 vCPUs (AMD EPYC, Intel Xeon).", "optB88-vdW single point of a molecule in the DFT code, with a search for lower electronic states, 2 runs (2 to 17 atoms): 14 to 77 s each on 8 vCPUs (AMD EPYC, Intel Xeon).", "RPBE single point of a molecule in the DFT code, with a search for lower electronic states, 2 runs (2 to 17 atoms): 7 to 44 s each on 8 vCPUs (AMD EPYC, Intel Xeon).", "r²SCAN+rVV10 single point, with a search for lower electronic states, 3 runs (84 to 196 atoms): 567 to 2,151 s each on 32 vCPUs (AMD EPYC, Intel Xeon)."]}